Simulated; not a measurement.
{"series": "added S, on bare InP(110)", "what_changes": "the coverage", "about": "These values are gathered from the members' own records, and the series may have further members that aren't given here. A pair of members is compared in the methods that have both. The methods disagree on it if two put it in opposite orders, each by more than any stated margin, and it's otherwise too close to tell if one is within that margin. Signs are counted likewise. A percentage is null where the mean size is within the margin. Agreement between methods doesn't show that they're right.", "quantities": [{"quantity": "the mean energy of 1/2 S₂(g) → S(surface), in eV", "methods_and_checks": ["r²SCAN+rVV10, on the lowest structures that a search on learned potentials and DFT's relaxations found. A mean or a change counts from the starting surface. RPBE, rev-vdW-DF2 and HSE06 are single points on the r²SCAN+rVV10 structures and lattice, and of those only rev-vdW-DF2 has dispersion. The cell keeps the untreated lattice, so a modified layer can be strained. Energies have no zero-point, thermal or spin–orbit terms, and none is a barrier. Against measurements, r²SCAN+rVV10 overbound atoms on metals by a mean 12% of their bonds (28% for halogens), where RPBE erred by 5%, and its shifts of levels were off by 38%. Both missed our marks. No binding energy was checked on a semiconductor."], "members": [{"member": "0.7 per nm², or 1/6 for each (1×1) cell of the unreconstructed face", "note": "The added atoms lie on the surface, and break none of its back bonds.", "r²SCAN+rVV10": -0.83, "RPBE": -0.53, "rev-vdW-DF2": -0.89, "HSE06": -0.6}, {"member": "2.0 per nm², or 1/2 for each (1×1) cell of the unreconstructed face", "note": "Back bonds broken in the cell: 3. Added atoms that lie beneath a neighbour: 0. Atoms other than H, N, O, S and halogens that lie over 1.2 Å from the starting places that they best match: 1 P (up to 4.7 Å; 1 lifted by over 1.5 Å, and at most 1.6). New bonds among the surface's own atoms: 1 P–P.", "r²SCAN+rVV10": -1.67, "RPBE": -1.26, "rev-vdW-DF2": -1.6, "HSE06": -1.49}, {"member": "4.1 per nm², or 1 for each (1×1) cell of the unreconstructed face", "note": "Back bonds broken in the cell: 6. Added atoms that lie beneath a neighbour: 0. Atoms other than H, N, O, S and halogens that lie over 1.2 Å from the starting places that they best match: 2 P (up to 4.7 Å; 2 lifted by over 1.5 Å, and at most 1.7). New bonds among the surface's own atoms: 2 P–P.", "r²SCAN+rVV10": -1.7, "RPBE": -1.3, "rev-vdW-DF2": -1.63, "HSE06": -1.53}, {"member": "8.2 per nm², or 2 for each (1×1) cell of the unreconstructed face", "note": "Back bonds broken in the cell: 12. Added atoms that lie beneath a neighbour: 2. Atoms other than H, N, O, S and halogens that lie over 1.2 Å from the starting places that they best match: 4 P (up to 5.3 Å; 2 lifted by over 1.5 Å, and at most 2.9). New bonds among the surface's own atoms: 2 P–P.", "r²SCAN+rVV10": -1.53, "RPBE": -1.1, "rev-vdW-DF2": -1.46, "HSE06": -1.36}, {"member": "12.2 per nm², or 3 for each (1×1) cell of the unreconstructed face", "note": "Back bonds broken in the cell: 18. Added atoms that lie beneath a neighbour: 10. Atoms other than H, N, O, S and halogens that lie over 1.2 Å from the starting places that they best match: 2 In (up to 1.2 Å) and 6 P (up to 3.9 Å; 4 lifted by over 1.5 Å, and at most 3.1). With so many moved, another matching of the atoms could give far fewer broken and new bonds. New bonds among the surface's own atoms: 2 P–P.", "r²SCAN+rVV10": -1.44, "RPBE": -0.97, "rev-vdW-DF2": -1.37, "HSE06": -1.24}, {"member": "16.3 per nm², or 4 for each (1×1) cell of the unreconstructed face", "note": "Back bonds broken in the cell: 18. Added atoms that lie beneath a neighbour: 10. Atoms other than H, N, O, S and halogens that lie over 1.2 Å from the starting places that they best match: 4 P (up to 3.9 Å; 4 lifted by over 1.5 Å, and at most 3.1).", "r²SCAN+rVV10": -1.31, "RPBE": -0.86, "rev-vdW-DF2": -1.24, "HSE06": -1.13}], "agreement": {"margin": 0.03, "all methods": {"on_each_member's_sign": {"agree": 6, "disagree": 0}, "on_each_pair's_order": {"agree": 14, "disagree": 0, "too_close_to_tell": 1}}, "RPBE against r²SCAN+rVV10": {"on_each_member's_sign": {"agree": 6, "disagree": 0}, "on_each_pair's_order": {"agree": 14, "disagree": 0, "too_close_to_tell": 1}, "mean_difference": 0.41, "mean_absolute_difference_as_percent_of_the_mean_size": 29.0, "mean_absolute_difference_in_changes_between_members_as_percent_of_their_mean_size": 18.5}, "rev-vdW-DF2 against r²SCAN+rVV10": {"on_each_member's_sign": {"agree": 6, "disagree": 0}, "on_each_pair's_order": {"agree": 14, "disagree": 0, "too_close_to_tell": 1}, "mean_difference": 0.0483, "mean_absolute_difference_as_percent_of_the_mean_size": 4.8, "mean_absolute_difference_in_changes_between_members_as_percent_of_their_mean_size": 11.8}, "HSE06 against r²SCAN+rVV10": {"on_each_member's_sign": {"agree": 6, "disagree": 0}, "on_each_pair's_order": {"agree": 14, "disagree": 0, "too_close_to_tell": 1}, "mean_difference": 0.188, "mean_absolute_difference_as_percent_of_the_mean_size": 13.3, "mean_absolute_difference_in_changes_between_members_as_percent_of_their_mean_size": 7.1}}}, {"quantity": "the rise of the vacuum level over the slab's inside, in eV", "methods_and_checks": [{"for": ["0.7 per nm², or 1/6 for each (1×1) cell of the unreconstructed face"], "about": "r²SCAN+rVV10, on the lowest structures that a search on learned potentials and DFT's relaxations found. A mean or a change counts from the starting surface. RPBE, rev-vdW-DF2 and HSE06 are single points on the r²SCAN+rVV10 structures and lattice, and of those only rev-vdW-DF2 has dispersion. The cell keeps the untreated lattice, so a modified layer can be strained. Energies have no zero-point, thermal or spin–orbit terms, and none is a barrier. Against measurements, r²SCAN+rVV10 overbound atoms on metals by a mean 12% of their bonds (28% for halogens), where RPBE erred by 5%, and its shifts of levels were off by 38%. Both missed our marks. No binding energy was checked on a semiconductor."}, {"for": ["2.0 per nm², or 1/2 for each (1×1) cell of the unreconstructed face", "4.1 per nm², or 1 for each (1×1) cell of the unreconstructed face", "8.2 per nm², or 2 for each (1×1) cell of the unreconstructed face", "12.2 per nm², or 3 for each (1×1) cell of the unreconstructed face", "16.3 per nm², or 4 for each (1×1) cell of the unreconstructed face"], "about": "r²SCAN+rVV10, on the lowest structures that a search on learned potentials and DFT's relaxations found. A mean or a change counts from the starting surface. RPBE, rev-vdW-DF2 and HSE06 are single points on the r²SCAN+rVV10 structures and lattice, and of those only rev-vdW-DF2 has dispersion. The cell keeps the untreated lattice, so a modified layer can be strained. Energies have no zero-point, thermal or spin–orbit terms, and none is a barrier. Against measurements, r²SCAN+rVV10 overbound atoms on metals by a mean 12% of their bonds (28% for halogens), where RPBE erred by 5%, and its shifts of levels were off by 38%. Both missed our marks. No binding energy was checked on a semiconductor. A rebuilt layer's shift of levels depends on the structure that its search ended in, which all the methods share. In 76 such layers a second search moved it by a mean 22% (0.24 eV) in r²SCAN+rVV10, and by up to 2 eV, with a change of sign. It moved 78 plain overlayers' shifts by a mean 4%, and seven of those by 0.05 to 0.5 eV."}], "members": [{"member": "0.7 per nm², or 1/6 for each (1×1) cell of the unreconstructed face", "r²SCAN+rVV10": 0.17, "RPBE": 0.16, "rev-vdW-DF2": 0.17, "HSE06": 0.18}, {"member": "2.0 per nm², or 1/2 for each (1×1) cell of the unreconstructed face", "r²SCAN+rVV10": 0.4, "RPBE": 0.39, "rev-vdW-DF2": 0.37, "HSE06": 0.44}, {"member": "4.1 per nm², or 1 for each (1×1) cell of the unreconstructed face", "r²SCAN+rVV10": 0.69, "RPBE": 0.68, "rev-vdW-DF2": 0.64, "HSE06": 0.77}, {"member": "8.2 per nm², or 2 for each (1×1) cell of the unreconstructed face", "r²SCAN+rVV10": 0.98, "RPBE": 0.97, "rev-vdW-DF2": 0.92, "HSE06": 1.08}, {"member": "12.2 per nm², or 3 for each (1×1) cell of the unreconstructed face", "r²SCAN+rVV10": 0.57, "RPBE": 0.58, "rev-vdW-DF2": 0.55, "HSE06": 0.62}, {"member": "16.3 per nm², or 4 for each (1×1) cell of the unreconstructed face", "r²SCAN+rVV10": 0.95, "RPBE": 0.96, "rev-vdW-DF2": 0.93, "HSE06": 1.07}], "agreement": {"margin": 0.03, "all methods": {"on_each_member's_sign": {"agree": 6, "disagree": 0}, "on_each_pair's_order": {"agree": 14, "disagree": 0, "too_close_to_tell": 1}}, "RPBE against r²SCAN+rVV10": {"on_each_member's_sign": {"agree": 6, "disagree": 0}, "on_each_pair's_order": {"agree": 14, "disagree": 0, "too_close_to_tell": 1}, "mean_difference": -0.00333, "mean_absolute_difference_as_percent_of_the_mean_size": 1.6, "mean_absolute_difference_in_changes_between_members_as_percent_of_their_mean_size": 2.7}, "rev-vdW-DF2 against r²SCAN+rVV10": {"on_each_member's_sign": {"agree": 6, "disagree": 0}, "on_each_pair's_order": {"agree": 14, "disagree": 0, "too_close_to_tell": 1}, "mean_difference": -0.03, "mean_absolute_difference_as_percent_of_the_mean_size": 4.8, "mean_absolute_difference_in_changes_between_members_as_percent_of_their_mean_size": 6.9}, "HSE06 against r²SCAN+rVV10": {"on_each_member's_sign": {"agree": 6, "disagree": 0}, "on_each_pair's_order": {"agree": 14, "disagree": 0, "too_close_to_tell": 1}, "mean_difference": 0.0667, "mean_absolute_difference_as_percent_of_the_mean_size": 10.6, "mean_absolute_difference_in_changes_between_members_as_percent_of_their_mean_size": 13.1}}}, {"quantity": "the energy to take off In(g), in eV", "methods_and_checks": ["r²SCAN+rVV10. Each value is one local removal from the lowest structure that a search found, with ligands from within 5 Å. What stays behind was only relaxed, so a value is an upper bound, and can jump by several eV between members with the atom that was within reach and how well its hole heals. All the methods share those structures, so their agreement doesn't make such a jump a trend in etching. None has been checked against a measurement. RPBE, rev-vdW-DF2 and HSE06 are single points on the r²SCAN+rVV10 structures and lattice, and of those only rev-vdW-DF2 has dispersion. The cell keeps the untreated lattice, so a modified layer can be strained. Energies have no zero-point, thermal or spin–orbit terms, and none is a barrier."], "members": [{"member": "2.0 per nm², or 1/2 for each (1×1) cell of the unreconstructed face", "note": "Bonds cut: 2 In–P and 2 In–S.", "r²SCAN+rVV10": 5.66, "RPBE": 4.52, "rev-vdW-DF2": 4.98, "HSE06": 5.45}, {"member": "4.1 per nm², or 1 for each (1×1) cell of the unreconstructed face", "note": "Bonds cut: 2 In–P and 2 In–S.", "r²SCAN+rVV10": 5.32, "RPBE": 4.44, "rev-vdW-DF2": 4.82, "HSE06": 5.02}, {"member": "8.2 per nm², or 2 for each (1×1) cell of the unreconstructed face", "note": "Bonds cut: 1 In–P and 3 In–S.", "r²SCAN+rVV10": 5.39, "RPBE": 4.36, "rev-vdW-DF2": 4.83, "HSE06": 5.1}, {"member": "12.2 per nm², or 3 for each (1×1) cell of the unreconstructed face", "note": "Bonds cut: 1 In–P and 4 In–S. Its own record lists a doubt.", "r²SCAN+rVV10": 7.14, "RPBE": 5.51, "rev-vdW-DF2": 6.29, "HSE06": 7.02}, {"member": "16.3 per nm², or 4 for each (1×1) cell of the unreconstructed face", "note": "Bonds cut: 5 In–S and 1 In–P.", "r²SCAN+rVV10": 5.94, "RPBE": 4.49, "rev-vdW-DF2": 5.08, "HSE06": 5.69}], "agreement": {"margin": 0.03, "all methods": {"on_each_member's_sign": {"agree": 5, "disagree": 0}, "on_each_pair's_order": {"agree": 8, "disagree": 1, "too_close_to_tell": 1}}, "RPBE against r²SCAN+rVV10": {"on_each_member's_sign": {"agree": 5, "disagree": 0}, "on_each_pair's_order": {"agree": 8, "disagree": 1, "too_close_to_tell": 1}, "mean_difference": -1.23, "mean_absolute_difference_as_percent_of_the_mean_size": 20.8, "mean_absolute_difference_in_changes_between_members_as_percent_of_their_mean_size": 45.8}, "rev-vdW-DF2 against r²SCAN+rVV10": {"on_each_member's_sign": {"agree": 5, "disagree": 0}, "on_each_pair's_order": {"agree": 9, "disagree": 0, "too_close_to_tell": 1}, "mean_difference": -0.69, "mean_absolute_difference_as_percent_of_the_mean_size": 11.7, "mean_absolute_difference_in_changes_between_members_as_percent_of_their_mean_size": 24.1}, "HSE06 against r²SCAN+rVV10": {"on_each_member's_sign": {"agree": 5, "disagree": 0}, "on_each_pair's_order": {"agree": 10, "disagree": 0}, "mean_difference": -0.234, "mean_absolute_difference_as_percent_of_the_mean_size": 4.0, "mean_absolute_difference_in_changes_between_members_as_percent_of_their_mean_size": 10.5}}}]}